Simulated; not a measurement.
{"formula": "Sr2MgRh", "space_group": "R3m", "property": "electric field gradients and quadrupole couplings", "method": {"name": "r²SCAN+rVV10", "program": "dft", "known_error": "In our tests on 74 crystals, 83 quadrupole couplings of various elements lay typically 10% from the measured ones, and within 25% four times in five, though small ones can be far off."}, "notes": ["The gradients are for atoms at rest. Vzz is the tensor's principal value of largest size. A coupling is the size of eQVzz/h, for the isotope's tabulated quadrupole moment Q (Stone, IAEA, INDC(NDS)-0833, 2021). A site's number counts its element's sites in the structure's order."], "caution": "Some of these results are doubtful; see the notes after them.", "values": {"sites": {"Sr1": {"Vzz_1e21_V_per_m2": 0.03}, "Sr2": {"Vzz_1e21_V_per_m2": 0.07, "asymmetry": 0.0, "isotope": "87Sr", "quadrupole_coupling_size_MHz": 0.532, "highest_NQR_line_MHz": 0.089}, "Mg": {"Vzz_1e21_V_per_m2": 2.02, "asymmetry": 0.0, "Vzz_axis": "along c", "isotope": "25Mg", "quadrupole_coupling_size_MHz": 9.71, "highest_NQR_line_MHz": 2.91}, "Rh": {"Vzz_1e21_V_per_m2": 1.02, "asymmetry": 0.0}}}, "structure": {"cell": {"a": 4.476, "c": 23.828}, "sites": [["Sr", "3a", 0, 0, 0], ["Sr", "3a", 0, 0, 0.1732], ["Mg", "3a", 0, 0, 0.4199], ["Rh", "3a", 0, 0, 0.7538]], "relaxed_in": "r²SCAN+rVV10", "starting_structure": "a calculated one from the Alexandria database"}, "ground_state": {"method": "r²SCAN+rVV10", "program": "dft", "energy_above_hull_meV_per_atom": 73, "magnetic_order": "none"}, "notes_on_the_results": {"notes": ["At Sr1, Sr2 and Rh, a coarser mesh of k-points may change the gradient by up to a quarter, or by 0.04 × 10²¹ V/m² where it is small.", "At Sr1 the asymmetry comes out as 0.00, and 87Sr's coupling and highest NQR line as 0.22 and 0.037 MHz. Only Vzz is given as a value, and it shows only that the gradient is near zero, since in a metal so small a one may be mostly the k-mesh's noise."]}, "run_times": {"this_property": ["r²SCAN+rVV10 single point with electric field gradients, 2 runs (4 atoms): 13 s (2,916 k-points) and 29 s (8,000 k-points) on 16 vCPUs (AMD EPYC)."]}}